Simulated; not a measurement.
{"material": "amorphous Nb₀.₈Y₀.₂O₂.₃ on Ga₂AsSb", "family": "amorphous insulators on silicon, germanium and other cubic channels", "design": {"channel": "Ga2AsSb", "host": "Nb", "guest": "Y", "share": 0.2, "nitrogen": 0}, "what": "one cell of amorphous Nb₀.₈Y₀.₂O₂.₃", "formula": "Nb24Y6O69", "method": "Quenched from the melt with the learned potential PET-MAD, which also gave the vibrations, and relaxed with its cell in r²SCAN (our DFT code). The gap with vibrations is from one snapshot, so its difference from the gap at rest is noisy. A gap is at Γ. It passes over one filled level for every 20 anions, and up to as many empty ones that are spread over fewer than ten atoms. The number of empty levels that are passed over is 0 in r²SCAN, 0 in HSE06, and in dielectric-dependent PBE0 0 at rest and 2 in the snapshot. So those four gaps may not all end on the same level. With no empty level passed over in each, and the same filled ones, the gaps would be 3.61, 4.66, 5.51 and 4.97 eV. Our DFT code is version 0.2.0, and VASP is version 6.6.1, in our patched build r10. PET-MAD gives forces in two ways, as the gradient of its energy and by a quicker direct prediction, which needn't agree with it. This cell was quenched with the gradient, and the glasses in the method's own check against measurements with the direct forces. The optical permittivity is from r²SCAN in VASP.", "check_against_measurements": {"summary": "This method failed its check, against internal photoemission from one group on 12 channels and photoemission from seven groups on silicon. Between channels, a change in the insulator's conduction edge over the channel's valence edge was 0.68 eV off (root mean square), where 0.5 was allowed and predicting no change gives 0.70. A change of insulator was 0.69 eV off for electrons, against 0.64, and 0.87 for holes, against 0.92. Without silica, both were about twice as far off as predicting no change. Against internal photoemission, the conduction edges of insulators other than silica lay 0.5 eV too low on silicon, on average, and 0.5 eV too high on germanium. Barriers for holes were 0.7 eV too high on average, and Al₂O₃'s and HfO₂'s on silicon 0.9 to 2.3 eV too high. Nine of the alloy channels weren't compared, SiGe among them. The channel's gap, which the barrier for electrons subtracts, is unchecked, as are the density, the permittivity and the bonds.", "properties": {}}, "caveats": ["By our own rule, a cell is partly crystallised if its cations' strongest Bragg peak is over half a perfect crystal's. Glassy ones have 0.15 to 0.4 of it, and some lie between.", "The hybrid's gaps of these glasses can miss those of real films by about 2 eV either way. Silica's is 9.9 eV against a measured 8.9 (Afanas'ev and Stesmans, 2000)."], "quench_ps": 13.8, "partly_crystallised": false, "density_g_cm3": 4.002, "optical_permittivity_zz": 3.871, "gap_ev": {"r2scan": 3.607, "hse06": 4.664, "dielectric_dependent_pbe0": 5.508, "dielectric_dependent_pbe0_with_vibrations": 5.226}, "cations": {"Nb": {"anions_around": 5.25, "median_bond_angstrom": 1.946}, "Y": {"anions_around": 6.333, "median_bond_angstrom": 2.281}}, "largest_force_left_ev_angstrom": 0.019, "structure_from_learned_potential": {"lattice_angstrom": [[11.731, 0.0, 0.0], [0.0, 11.731, 0.0], [0.0, 0.0, 11.731]], "sites_fractional": [["O", 0.2025, 0.0515, 0.0132], ["Y", 0.5179, 0.6541, 0.3252], ["O", 0.5241, 0.1977, 0.9504], ["O", 0.4072, 0.5022, 0.585], ["Nb", 0.3217, 0.4932, 0.7348], ["O", 0.1661, 0.818, 0.5442], ["O", 0.5855, 0.7368, 0.159], ["Nb", 0.7831, 0.0798, 0.0911], ["O", 0.804, 0.6462, 0.7161], ["O", 0.6974, 0.4313, 0.065], ["Nb", 0.052, 0.1512, 0.4577], ["O", 0.7008, 0.0113, 0.5595], ["O", 0.3754, 0.155, 0.237], ["O", 0.6358, 0.1967, 0.7591], ["O", 0.0845, 0.2556, 0.3502], ["Nb", 0.8804, 0.7928, 0.7193], ["Nb", 0.1571, 0.0707, 0.855], ["Nb", 0.9917, 0.2667, 0.6814], ["O", 0.7166, 0.8976, 0.3847], ["Nb", 0.3098, 0.4235, 0.491], ["O", 0.0359, 0.7621, 0.7545], ["O", 0.7692, 0.094, 0.9374], ["O", 0.8198, 0.6338, 0.1376], ["Nb", 0.1873, 0.7962, 0.6933], ["O", 0.2861, 0.5983, 0.9821], ["O", 0.5995, 0.7365, 0.7536], ["O", 0.1806, 0.9506, 0.7466], ["O", 0.7099, 0.2184, 0.1295], ["O", 0.0306, 0.7577, 0.0744], ["O", 0.368, 0.3156, 0.0472], ["O", 0.0882, 0.2214, 0.8324], ["O", 0.3476, 0.8129, 0.722], ["Nb", 0.6919, 0.3682, 0.2223], ["O", 0.8327, 0.3752, 0.2797], ["O", 0.5032, 0.8446, 0.3496], ["O", 0.871, 0.1862, 0.7246], ["O", 0.6605, 0.6634, 0.4366], ["O", 0.6837, 0.6336, 0.9351], ["O", 0.8323, 0.7731, 0.5499], ["O", 0.4464, 0.7932, 0.9352], ["Nb", 0.2319, 0.5864, 0.2906], ["Nb", 0.5696, 0.9496, 0.4756], ["Nb", 0.4023, 0.6784, 0.0433], ["O", 0.5867, 0.2869, 0.3185], ["O", 0.1312, 0.3293, 0.0371], ["O", 0.0041, 0.5181, 0.9878], ["Y", 0.0596, 0.9459, 0.0765], ["O", 0.8893, 0.2999, 0.9701], ["Nb", 0.9759, 0.6189, 0.1089], ["Y", 0.9879, 0.422, 0.3784], ["O", 0.1505, 0.0255, 0.4327], ["O", 0.8733, 0.5321, 0.4763], ["O", 0.0274, 0.9974, 0.8998], ["O", 0.9089, 0.0781, 0.4358], ["O", 0.172, 0.4804, 0.408], ["O", 0.3497, 0.6902, 0.1975], ["O", 0.2408, 0.4875, 0.1666], ["Nb", 0.5697, 0.91, 0.2086], ["Nb", 0.6294, 0.5642, 0.7744], ["O", 0.2342, 0.4242, 0.8567], ["O", 0.045, 0.5637, 0.2411], ["O", 0.238, 0.6254, 0.7171], ["Nb", 0.7635, 0.6174, 0.5425], ["O", 0.4617, 0.958, 0.1131], ["O", 0.5747, 0.0486, 0.3002], ["O", 0.4676, 0.5441, 0.7986], ["O", 0.1023, 0.1628, 0.6136], ["Nb", 0.4782, 0.181, 0.7978], ["O", 0.3685, 0.5457, 0.371], ["O", 0.6274, 0.5151, 0.2479], ["O", 0.5475, 0.9925, 0.7869], ["O", 0.1542, 0.9158, 0.2326], ["O", 0.9612, 0.3033, 0.5274], ["O", 0.8943, 0.9455, 0.6397], ["Y", 0.6995, 0.2825, 0.9261], ["O", 0.5191, 0.866, 0.5908], ["Nb", 0.4699, 0.1791, 0.353], ["O", 0.7992, 0.8673, 0.824], ["Y", 0.7479, 0.0414, 0.7479], ["O", 0.419, 0.3134, 0.7496], ["O", 0.3351, 0.1051, 0.8512], ["O", 0.3745, 0.2889, 0.4379], ["O", 0.929, 0.0599, 0.1371], ["O", 0.4695, 0.0784, 0.4855], ["Nb", 0.0172, 0.3628, 0.9226], ["Nb", 0.8379, 0.9349, 0.4797], ["Y", 0.3756, 0.1208, 0.0482], ["Nb", 0.1198, 0.8744, 0.3765], ["O", 0.2253, 0.3977, 0.6225], ["Nb", 0.6667, 0.5973, 0.0818], ["O", 0.6496, 0.5264, 0.6206], ["O", 0.501, 0.5577, 0.0523], ["O", 0.9639, 0.8646, 0.3838], ["O", 0.7109, 0.9435, 0.1312], ["O", 0.6921, 0.4357, 0.8293], ["Nb", 0.4919, 0.8435, 0.7789], ["O", 0.1778, 0.722, 0.3501], ["Nb", 0.2629, 0.4197, 0.0194], ["O", 0.9881, 0.4057, 0.7675]]}, "structure_after_r2scan": {"lattice_angstrom": [[11.511, 0.158, -0.092], [0.158, 11.479, 0.125], [-0.092, 0.125, 12.147]], "sites_fractional": [["O", 0.2084, 0.0285, 0.0147], ["Y", 0.5186, 0.6542, 0.3097], ["O", 0.5075, 0.209, 0.9511], ["O", 0.4033, 0.513, 0.5784], ["Nb", 0.3325, 0.4714, 0.7309], ["O", 0.145, 0.7987, 0.5566], ["O", 0.5801, 0.7442, 0.144], ["Nb", 0.7849, 0.0776, 0.0843], ["O", 0.7975, 0.6427, 0.7142], ["O", 0.7009, 0.4351, 0.0603], ["Nb", 0.0582, 0.1525, 0.4757], ["O", 0.6951, 0.0174, 0.5569], ["O", 0.3677, 0.1752, 0.2314], ["O", 0.6298, 0.2037, 0.7733], ["O", 0.0962, 0.2588, 0.372], ["Nb", 0.874, 0.7925, 0.721], ["Nb", 0.1537, 0.0469, 0.8626], ["Nb", 0.992, 0.2665, 0.6893], ["O", 0.7206, 0.9019, 0.389], ["Nb", 0.3121, 0.4263, 0.49], ["O", 0.0285, 0.7526, 0.7642], ["O", 0.7626, 0.0908, 0.9353], ["O", 0.8404, 0.6273, 0.1148], ["Nb", 0.1815, 0.7701, 0.6979], ["O", 0.2855, 0.613, 0.9809], ["O", 0.5924, 0.738, 0.7541], ["O", 0.1876, 0.9258, 0.7679], ["O", 0.7113, 0.2194, 0.1249], ["O", 0.0602, 0.74, 0.0815], ["O", 0.3777, 0.3616, 0.0682], ["O", 0.0814, 0.2039, 0.8363], ["O", 0.3489, 0.7971, 0.6997], ["Nb", 0.7008, 0.3714, 0.214], ["O", 0.8445, 0.3748, 0.2731], ["O", 0.5034, 0.8491, 0.3349], ["O", 0.8652, 0.1898, 0.7224], ["O", 0.6493, 0.6637, 0.4365], ["O", 0.6898, 0.637, 0.9284], ["O", 0.8215, 0.7768, 0.5583], ["O", 0.4365, 0.8065, 0.9217], ["Nb", 0.2313, 0.593, 0.288], ["Nb", 0.5679, 0.945, 0.4665], ["Nb", 0.4059, 0.6915, 0.0382], ["O", 0.591, 0.2969, 0.3061], ["O", 0.1624, 0.2963, 0.0246], ["O", 0.0326, 0.4914, 0.0003], ["Y", 0.0677, 0.9331, 0.0863], ["O", 0.892, 0.2828, 0.9804], ["Nb", 0.0034, 0.6013, 0.1169], ["Y", 0.9877, 0.4265, 0.3883], ["O", 0.1587, 0.0197, 0.4541], ["O", 0.868, 0.5324, 0.483], ["O", 0.0219, 0.9809, 0.9127], ["O", 0.9124, 0.0856, 0.4472], ["O", 0.1747, 0.487, 0.4074], ["O", 0.349, 0.6861, 0.1887], ["O", 0.1903, 0.5178, 0.1517], ["Nb", 0.5605, 0.9226, 0.1976], ["Nb", 0.64, 0.5635, 0.7714], ["O", 0.2515, 0.4257, 0.8615], ["O", 0.0318, 0.5818, 0.2687], ["O", 0.2315, 0.6094, 0.7173], ["Nb", 0.7543, 0.6195, 0.5431], ["O", 0.4486, 0.9781, 0.1068], ["O", 0.5763, 0.0588, 0.2833], ["O", 0.4747, 0.5312, 0.79], ["O", 0.1024, 0.1535, 0.6294], ["Nb", 0.4706, 0.1747, 0.8043], ["O", 0.3734, 0.5342, 0.353], ["O", 0.6408, 0.5268, 0.2338], ["O", 0.5277, 0.0042, 0.7685], ["O", 0.1414, 0.9224, 0.2514], ["O", 0.9669, 0.3072, 0.539], ["O", 0.8937, 0.9471, 0.6454], ["Y", 0.693, 0.285, 0.9317], ["O", 0.5211, 0.8634, 0.5802], ["Nb", 0.4712, 0.1887, 0.3402], ["O", 0.7853, 0.8675, 0.8175], ["Y", 0.7404, 0.0472, 0.7444], ["O", 0.4108, 0.3078, 0.7339], ["O", 0.3234, 0.1141, 0.8585], ["O", 0.3877, 0.2943, 0.4367], ["O", 0.9324, 0.0539, 0.1332], ["O", 0.464, 0.0754, 0.4619], ["Nb", 0.0227, 0.3393, 0.9297], ["Nb", 0.8366, 0.9413, 0.4885], ["Y", 0.3493, 0.1543, 0.0484], ["Nb", 0.1214, 0.875, 0.3922], ["O", 0.229, 0.3889, 0.6161], ["Nb", 0.6779, 0.6067, 0.0722], ["O", 0.6468, 0.5237, 0.6219], ["O", 0.507, 0.569, 0.0365], ["O", 0.964, 0.8622, 0.4015], ["O", 0.708, 0.9432, 0.1273], ["O", 0.7109, 0.4349, 0.8288], ["Nb", 0.4788, 0.8449, 0.7711], ["O", 0.2056, 0.7287, 0.361], ["Nb", 0.2528, 0.4386, 0.0199], ["O", 0.9895, 0.399, 0.7845]]}, "run_times": ["r²SCAN and HSE06 on the channel's crystal in our DFT code (8 atoms): 91 s on 16 vCPUs (AMD EPYC).", "melt and quench of the insulator on the channel with PET-MAD, 10 runs (232 atoms): 1,134 to 1,478 s each on 16 vCPUs (AMD EPYC).", "r²SCAN relaxation of the stack in our DFT code, 10 runs (232 atoms): 359 to 1,336 s each on 16 vCPUs (AMD EPYC, Intel Xeon).", "melt, quench and vibrations of the glass with PET-MAD, on its energy's gradient, 6 runs (99 atoms): 3,350 to 3,581 s each on 4 vCPUs (AMD EPYC).", "r²SCAN relaxation of the glass in our DFT code, 6 runs (99 atoms): 157 to 786 s each on 16 vCPUs (AMD EPYC, Intel Xeon).", "levels of the glass in our DFT code, once with HSE06 and twice with dielectric-dependent PBE0, 6 runs (99 atoms): 423 to 667 s each on 16 vCPUs (Intel Xeon)."]}